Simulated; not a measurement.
{"material": "amorphous Nb₇₂Ti₁₂Bi₉Zr₇ oxide", "family": "optical oxide films and glasses", "design": {"base": "Nb", "second": "Ti", "second_percent": 12, "third": "Bi", "third_percent": 9, "fourth": "Zr", "fourth_percent": 7}, "nominal_atomic_percent": {"Bi": 2.71, "Nb": 21.72, "O": 69.83, "Ti": 3.62, "Zr": 2.11}, "method": "One cell of this glass, which learned potentials quenched from the melt and DFT then relaxed. One cell's values scatter about the glass's. Springs kept the hot anions from pairing. So fast a quench leaves more disorder than a real glass has, and the composition may really crystallise or unmix. VASP then calculated the cells in r²SCAN+rVV10 at one k-point, without spin. A cell counts as relaxed if no force is over 0.15 eV/Å. A learned potential proposes how the ions follow a strain or a field, and directions in which it slides are pinned. That can leave one cell's modulus a fifth too high. The moduli are Voigt's averages, an upper bound. Neighbours are counted within 1.32 times the cation's usual distance to its three nearest anions, and their means are over the cations. The mean bond length averages each kind of bond's median. The formation energy is from the elements' crystals and molecules, whose runs had their own cutoff and k-meshes, with no correction. The electrons' responses are plain r²SCAN's. The spectrum is of independent electrons on a finer mesh, with the empty bands raised by HSE06's shift. Tauc's line is fitted where α is 30,000 to 200,000 per cm, and no gap is given where it ends well below the cells' lowest transitions. The index is at 633 nm, from ε∞ in a finite field, with that spectrum's dispersion.", "check_against_measurements": {"summary": "Against measurements on dense films and bulk glasses of oxides and oxynitrides, this method's mean error, and its root-mean-square error in a change, were: density 1% low and 5% (45 cases); Young's modulus 18% low and 21% (29 cases); index 1% high and 3% (34 cases); dielectric constant κ 3% low and 37% (76 cases); Tauc gap 13% low and 23% (31 cases, and 1 with no value). Over amorphous materials of all sorts, they were 1% high and 2% for 50 bond lengths, and 1% high and 13% for 53 coordination numbers. No formation energy or thermal conductivity was compared.", "properties": {"density": {"bar": "met", "least_change_taken_as_resolved": "12%"}, "Young's modulus": {"bar": "missed, with an error in a change of 21% (23% among films), against a bar of 11% and 64% for predicting no change", "least_change_taken_as_resolved": "26%"}, "refractive index": {"bar": "missed, with an error in a change of 4.1% among films, against a bar of 3.5% and 19% for predicting no change", "least_change_taken_as_resolved": "7%"}, "dielectric constant κ": {"bar": "missed, with an error in a change of 37% (45% among films), against a bar of 15% and 90% for predicting no change", "least_change_taken_as_resolved": "57%"}, "Tauc gap": {"bar": "missed, with an error in a change of 23%, against a bar of 9% and 39% for predicting no change", "least_change_taken_as_resolved": "26%"}, "mean bond length": {"bar": "missed, with an error in a change of 2.7% among films, against a bar of 2% and 22% for predicting no change", "least_change_taken_as_resolved": "4%"}, "mean coordination number": {"bar": "missed, with an error in a change of 13% (15% among films), against a bar of 10% and 69% for predicting no change", "least_change_taken_as_resolved": "17%"}}}, "atoms_in_the_cell": {"Bi": 3, "Nb": 21, "O": 69, "Ti": 4, "Zr": 2}, "density_g_per_cm3": 4.482, "youngs_modulus_gpa": 72.028, "mean_coordination": 5.733, "mean_bond_length_angstrom": 2.009, "formation_energy_ev_per_atom": -2.836, "bulk_modulus_gpa": 58.651, "shear_modulus_gpa": 27.803, "failures": [], "structure_from_the_learned_potential": {"cubic_cell_side_angstrom": 11.511, "positions_angstrom": {"Bi": [[4.626, 5.131, 5.338], [8.462, 2.767, 2.501], [5.372, 4.49, 9.071]], "Nb": [[1.615, 4.724, 7.307], [10.889, 8.605, 3.903], [1.553, 10.658, 1.893], [4.612, 2.075, 3.484], [8.734, 1.059, 5.905], [7.113, 10.733, 10.984], [0.957, 3.524, 3.496], [11.031, 3.02, 11.313], [10.454, 5.923, 9.152], [10.095, 11.356, 1.328], [3.515, 1.561, 6.589], [7.734, 10.333, 3.124], [4.08, 8.333, 0.112], [5.316, 7.834, 3.674], [4.318, 0.132, 0.515], [6.236, 1.256, 7.898], [6.696, 5.931, 1.165], [0.769, 0.223, 4.9], [8.344, 6.722, 4.159], [2.602, 2.763, 0.449], [1.837, 6.893, 2.912]], "O": [[1.647, 1.938, 4.151], [0.172, 0.114, 2.918], [4.08, 3.002, 5.192], [8.49, 1.023, 7.841], [6.254, 10.936, 3.929], [9.798, 9.814, 2.637], [5.38, 6.269, 2.5], [7.307, 8.384, 3.34], [10.322, 1.704, 1.127], [4.753, 2.554, 7.854], [11.34, 5.641, 7.564], [4.796, 9.135, 2.459], [6.617, 0.167, 9.388], [6.283, 2.653, 3.262], [3.391, 7.248, 3.848], [0.134, 9.923, 5.03], [0.743, 6.046, 1.388], [6.607, 6.674, 4.896], [0.068, 4.611, 10.35], [2.859, 4.51, 11.407], [2.376, 0.75, 1.239], [2.081, 5.007, 3.461], [9.431, 8.121, 4.981], [5.502, 5.122, 7.137], [5.05, 10.065, 11.069], [6.365, 4.388, 0.435], [0.528, 7.124, 4.291], [7.203, 10.063, 1.362], [2.987, 9.93, 0.748], [2.45, 10.628, 3.677], [6.778, 1.35, 6.094], [9.241, 7.331, 8.951], [8.348, 6.702, 0.127], [2.118, 5.435, 8.957], [9.906, 4.289, 0.842], [4.546, 0.391, 2.433], [2.927, 7.188, 1.153], [9.886, 7.146, 2.709], [0.964, 8.733, 2.446], [0.959, 3.211, 1.578], [3.631, 2.974, 2.194], [5.704, 7.354, 0.101], [0.123, 10.593, 0.57], [8.759, 2.559, 4.647], [9.932, 2.264, 10.009], [7.309, 9.133, 10.039], [10.8, 1.006, 5.613], [8.604, 10.993, 5.068], [2.744, 5.634, 6.242], [1.181, 2.245, 10.795], [9.176, 5.423, 5.239], [7.022, 2.961, 8.771], [4.75, 9.1, 5.027], [9.143, 4.631, 9.18], [2.249, 2.961, 7.327], [0.43, 4.075, 5.516], [6.633, 6.202, 9.285], [10.583, 3.673, 3.455], [4.6, 0.254, 7.43], [8.967, 11.158, 11.33], [1.972, 0.417, 6.371], [3.105, 7.681, 10.226], [11.27, 6.979, 10.703], [9.645, 3.099, 6.97], [8.559, 0.554, 2.538], [7.956, 5.508, 2.619], [4.19, 0.66, 4.903], [6.098, 0.686, 0.388], [3.884, 1.683, 10.992]], "Ti": [[10.116, 3.9, 5.367], [4.336, 10.52, 3.971], [8.886, 2.83, 8.614], [7.699, 7.364, 9.978]], "Zr": [[1.768, 6.177, 10.956], [10.254, 6.222, 0.992]]}}, "structure_relaxed_by_dft": {"cubic_cell_side_angstrom": 11.454, "positions_angstrom": {"Bi": [[4.629, 5.16, 5.265], [8.506, 2.83, 2.647], [5.393, 4.549, 8.955]], "Nb": [[1.497, 4.682, 7.137], [10.859, 8.491, 3.913], [1.397, 10.588, 1.814], [4.453, 2.148, 3.456], [8.751, 1.154, 6.022], [7.169, 10.686, 10.946], [1.023, 3.45, 3.438], [10.889, 2.916, 11.428], [10.639, 5.849, 9.008], [9.683, 11.166, 1.256], [3.503, 1.588, 6.579], [7.919, 10.292, 3.531], [4.056, 8.295, 0.044], [5.333, 7.883, 3.508], [4.251, 0.067, 0.518], [6.209, 1.251, 7.895], [6.641, 5.874, 1.065], [0.787, 0.152, 4.829], [8.286, 6.673, 4.07], [2.563, 2.718, 0.317], [1.876, 6.834, 2.925]], "O": [[1.783, 1.893, 4.051], [0.188, 0.174, 2.927], [3.958, 3.024, 5.209], [8.427, 1.045, 7.896], [6.264, 10.868, 3.761], [9.875, 9.732, 2.778], [5.337, 6.26, 2.426], [7.294, 8.392, 3.191], [10.061, 1.617, 1.16], [4.711, 2.546, 7.871], [10.976, 5.27, 7.18], [4.788, 9.169, 2.286], [6.54, 0.143, 9.375], [6.108, 2.748, 3.287], [3.428, 7.214, 3.847], [0.204, 9.803, 5.047], [0.755, 5.966, 1.443], [6.533, 6.686, 4.781], [11.223, 4.694, 10.636], [2.737, 4.451, 11.119], [2.279, 0.715, 1.128], [2.159, 4.936, 3.445], [9.303, 8.122, 4.931], [5.708, 5.011, 6.974], [5.034, 9.972, 10.994], [6.264, 4.366, 0.28], [0.557, 6.988, 4.306], [7.899, 10.175, 1.333], [2.905, 9.88, 0.683], [2.424, 10.57, 3.607], [6.784, 1.343, 6.085], [9.468, 7.292, 8.788], [8.337, 6.604, 0.058], [1.293, 5.663, 8.853], [9.754, 4.158, 1.077], [4.413, 0.448, 2.419], [2.895, 7.182, 1.144], [9.857, 7.03, 2.683], [0.967, 8.656, 2.463], [0.9, 3.146, 1.529], [3.51, 3.0, 2.068], [5.643, 7.3, 0.081], [11.349, 10.456, 0.627], [8.7, 2.697, 4.856], [9.805, 2.297, 10.034], [7.407, 9.033, 10.071], [10.744, 0.96, 5.504], [8.554, 10.874, 5.277], [2.829, 5.655, 6.41], [1.069, 2.248, 10.674], [9.089, 5.399, 5.178], [6.967, 2.987, 8.782], [4.749, 9.093, 4.896], [9.177, 4.672, 9.065], [2.232, 3.02, 7.431], [0.623, 3.997, 5.444], [6.732, 6.235, 9.164], [10.569, 3.591, 3.595], [4.621, 0.243, 7.361], [8.95, 11.353, 10.927], [1.966, 0.482, 6.338], [3.101, 7.568, 10.111], [11.259, 7.049, 10.694], [9.744, 2.936, 7.023], [8.651, 0.548, 2.842], [7.839, 5.436, 2.577], [4.217, 0.681, 4.886], [6.086, 0.527, 0.517], [3.895, 1.619, 10.897]], "Ti": [[10.165, 3.988, 5.535], [4.279, 10.539, 3.902], [8.837, 2.904, 8.657], [7.91, 7.316, 9.804]], "Zr": [[1.694, 6.23, 10.972], [10.229, 6.092, 0.908]]}}, "run_times": ["melt and quench on the learned potential PET-MAD-S 1.6 (with VASP's single points, to correct its pressure), 6 runs (96 to 100 atoms): 4,940 to 8,514 s each on 4 vCPUs (AMD EPYC, Intel Xeon).", "r²SCAN+rVV10 relaxation in VASP, 6 runs (96 to 100 atoms): 373 to 3,904 s each on 16 vCPUs (AMD EPYC, Intel Xeon).", "r²SCAN response to a field in VASP, 4 runs (96 to 100 atoms): 2,421 to 4,900 s each on 16 vCPUs (AMD EPYC, Intel Xeon).", "r²SCAN response to a field in VASP (again, by damped steps, as the Born charges had missed their sum rule), 3 runs (96 to 100 atoms): 5,346 to 8,415 s each on 16 vCPUs (AMD EPYC, Intel Xeon).", "r²SCAN+rVV10 force constants in VASP, 4 runs (96 to 100 atoms): 637 to 1,127 s each on 16 vCPUs (AMD EPYC, Intel Xeon).", "r²SCAN+rVV10 elastic constants in VASP, 6 runs (96 to 100 atoms): 1,340 to 1,850 s each on 16 vCPUs (AMD EPYC, Intel Xeon).", "HSE06 levels in VASP, 4 runs (96 to 100 atoms): 147 to 383 s each on 16 vCPUs (AMD EPYC, Intel Xeon).", "r²SCAN optical spectrum in VASP, 4 runs (96 to 100 atoms): 785 to 1,352 s each on 16 vCPUs (AMD EPYC, Intel Xeon)."]}